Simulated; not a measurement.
{"formula": "Rb2TiI4F2", "space_group": "C2/m", "property": "refractive index and optical absorption", "method": {"name": "r²SCAN+rVV10 by independent particles, moved to HSE06's gap, without excitons, local fields, phonons or spin–orbit coupling", "program": "dft", "known_error": "In our tests on 54 crystals with direct gaps over 1.2 eV, it missed the refractive index measured below the gap by 3% on average, while Abbe numbers were about a quarter too high, and absorption near the edge was often only half the measured."}, "notes": ["If p, d or f levels of I form a band edge, spin–orbit coupling mixes them, which can brighten a weak or forbidden transition, though not one that parity forbids, and can shrink the spread between polarisations.", "The onsets share the error of HSE06's gap. We have no test on such crystals, and in our tests on other compounds of early transition metals HSE06 was usually wider than the measured gap, mostly an edge of absorption, by 0.4 to 1.0 eV.", "Coordinates of k are in the reciprocal axes of the conventional cell."], "caution": "The crystal's structure or ground state is in some doubt; see the notes after the results.", "values": {"refractive_index_at_long_wavelengths": 2.05, "electronic_permittivity": 4.19, "refractive_index_at_589_nm": 2.74, "refractive_index_at_589_nm_by_polarisation": {"at 30° from a": 1.83, "at 43° from c": 2.72, "along b": 3.42}, "birefringence_at_long_wavelengths": 0.411, "birefringence_at_589_nm": 1.591, "abbe_number": null, "onset_of_direct_absorption_at_1_per_μm_eV": 2.05, "onset_above_band_gap_eV": 0.28, "onset_of_direct_absorption_at_10_per_μm_eV": 2.18, "direct_absorption_at_589_nm_per_μm": 1.8, "efficiency_of_an_ideal_solar_cell_0.5_μm_thick_by_direct_absorption_percent": 19.3}, "structure": {"cell": {"a": 12.287, "b": 8.029, "c": 6.425, "beta": 102.3}, "sites": [["Rb", "4i", 0.3407, 0, 0.1745], ["Ti", "2a", 0, 0, 0], ["I", "8j", 0.104, 0.2452, 0.2802], ["F", "4i", 0.1221, 0, 0.881]], "relaxed_in": "r²SCAN+rVV10", "starting_structure": "a calculated one from the Alexandria database"}, "ground_state": {"method": "r²SCAN+rVV10", "program": "dft", "energy_above_hull_meV_per_atom": 48, "magnetic_order": "none"}, "notes_on_the_results": {"notes": ["Every transition is moved up by 0.79 eV, which makes the least direct gap 1.87 eV, as in HSE06. The band gap in HSE06 is 1.77 eV, and without phonons nothing is absorbed between the two.", "The transition across r²SCAN+rVV10's least direct gap, at the zone-boundary point k = (0, 0, 0.5), is forbidden or nearly so: its Kane energy 2|p|²/m is under 0.01 eV. No transition at that point up to 3.0 eV higher has a mean Kane energy of 1 eV.", "Some polarisation reaches 1 per μm at 2.00 eV, and at 2.90 eV all of them do, a spread of 0.90 eV. The first polarisation lies at 42° from c and the last at 26° from a, 86° apart.", "Up to 9 eV, the mean ε₂, smoothed by 0.1 eV, has 5 peaks, of which the lowest in energy and the most prominent are 4.1 at 2.3 eV, 3.3 at 3.5 eV, 2.9 at 4.8 eV and 3.9 at 7.3 eV.", "Light of 589 nm lies above the direct gap, so the index there is the real part of a complex one, which we haven't tested and which can change fast with the wavelength. The mean index doesn't rise from 656 nm to 486, where it is 2.37 and 1.66, so it has no Abbe number.", "Sunlight (AM1.5G) offers 20.4 mA/cm² above the band gap of 1.77 eV, of which a film 500 nm thick on a mirror, with no reflection at its front, absorbs 14.4 by direct transitions. With only the radiative loss of a perfect absorber with that gap, a film's efficiency would be 19.3%.", "The remaining notes are on the crystal's structure and ground state.", "The crystal's strongest bonds, judged by their lengths, formed layers before its relaxation, and now form a three-dimensional network.", "At its size, the gap in r²SCAN+rVV10 is typically 20 to 40% too narrow, by our tests, and can be under half the real one."]}, "run_times": {"this_property": ["HSE06 single point with band energies (9 atoms, 50 k-points, bands at 4 k-points): 34 s on 16 vCPUs (Intel Xeon).", "r²SCAN+rVV10 single point with independent-particle optics (9 atoms, 60 k-points, 115 bands, k·p interpolation between the k-points): 1.9 min on 4 vCPUs (Intel Xeon).", "r²SCAN+rVV10 single point with independent-particle optics (9 atoms, 60 k-points, 1 k-point for the optics, 21 empty bands): 58 s on 4 vCPUs (Intel Xeon).", "Together these used 21 vCPU-minutes."]}}